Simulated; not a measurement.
{"material": "amorphous Si₃₃As₉Te₅₈", "nominal_atomic_percent": {"As": 9.0, "Si": 33.0, "Te": 58.0}, "how_its_cells_were_made": "A learned potential (a NEP) cooled 6 melts of about 99 atoms (starting temperature 1200 K) at 0.7 K/ps, under 0.3 GPa, and another, PET-MAD, annealed them. VASP, in r²SCAN+rVV10 without spin, then relaxed each glass's atoms and volume at 0 K. The melts were cooled under a load, which was chosen to bring six trial glasses near their measured densities. So fast a quench leaves more disorder than a real glass has, and the composition may really crystallise or unmix.", "cell": "Number 3 of 6. One cell's values scatter about the glass's.", "atoms_in_the_cell": {"As": 8, "Si": 32, "Te": 56}, "structure": {"method": "A learned potential's quench, last relaxed in r²SCAN+rVV10 by our DFT code.", "cubic_cell_side_angstrom": 14.853, "positions_angstrom": {"As": [[10.04, 10.6, 13.56], [3.49, 0.24, 5.84], [6.71, 6.92, 10.66], [11.18, 13.62, 5.64], [1.53, 14.3, 4.51], [2.1, 5.59, 7.7], [10.4, 5.03, 10.7], [1.23, 8.68, 6.29]], "Si": [[9.04, 3.04, 10.79], [7.32, 8.07, 6.24], [13.86, 8.39, 7.17], [0.84, 10.51, 4.83], [14.81, 12.81, 11.92], [7.39, 5.7, 12.61], [14.02, 3.64, 13.03], [2.63, 13.14, 2.72], [9.01, 4.62, 3.53], [9.84, 10.55, 11.19], [8.9, 6.67, 9.73], [1.07, 12.18, 9.93], [9.49, 14.32, 4.13], [11.98, 0.59, 12.33], [3.86, 5.93, 6.09], [7.56, 7.6, 3.92], [0.93, 7.01, 4.63], [1.9, 13.85, 0.53], [3.86, 7.45, 13.35], [0.4, 5.24, 6.08], [1.27, 5.97, 14.28], [3.68, 12.79, 6.54], [11.79, 2.38, 4.19], [0.84, 2.52, 14.36], [1.41, 12.43, 6.02], [4.87, 13.71, 2.38], [6.53, 13.15, 3.93], [3.67, 0.3, 14.53], [12.71, 11.94, 12.32], [3.21, 3.49, 7.86], [13.63, 9.86, 3.93], [6.89, 9.0, 11.92]], "Te": [[14.56, 3.89, 10.67], [14.34, 0.4, 11.35], [13.02, 5.98, 6.92], [12.79, 0.88, 5.99], [13.43, 3.78, 2.96], [14.0, 8.83, 9.67], [8.66, 12.29, 2.88], [4.77, 1.29, 1.77], [8.84, 2.96, 1.64], [10.71, 0.95, 2.31], [5.73, 1.32, 9.29], [12.51, 9.62, 13.3], [4.26, 3.5, 10.12], [1.78, 1.4, 7.57], [11.76, 2.68, 13.7], [14.57, 12.88, 7.86], [12.11, 9.79, 5.95], [4.8, 12.17, 8.68], [2.64, 10.6, 3.02], [6.59, 5.27, 3.45], [10.39, 8.71, 9.55], [1.73, 9.75, 9.89], [7.41, 0.26, 5.29], [12.61, 11.18, 2.05], [7.47, 11.18, 10.81], [12.92, 13.43, 3.65], [5.37, 11.09, 5.1], [6.47, 9.33, 2.59], [1.94, 4.18, 1.08], [9.87, 6.23, 12.95], [2.24, 8.1, 0.33], [8.95, 6.4, 7.19], [1.36, 11.9, 13.85], [5.01, 7.89, 7.22], [5.8, 6.26, 14.52], [9.99, 6.95, 3.36], [2.33, 5.97, 11.94], [4.95, 3.65, 6.04], [3.24, 6.64, 3.72], [7.84, 2.89, 8.54], [0.02, 0.61, 0.96], [4.53, 9.67, 12.39], [0.41, 2.94, 5.04], [14.12, 7.63, 2.84], [10.19, 0.8, 10.52], [9.91, 3.33, 5.51], [5.53, 13.95, 13.34], [7.69, 10.55, 6.73], [11.44, 12.2, 10.15], [2.73, 1.85, 12.83], [5.38, 12.06, 0.47], [13.64, 5.9, 14.15], [8.14, 8.92, 14.16], [3.11, 13.6, 10.32], [7.27, 3.18, 12.58], [11.65, 13.56, 13.97]]}}, "density": {"method": "The volume that VASP's r²SCAN+rVV10 gave after the learned potential's quench.", "known_error": "It was about 4% under the measured density in 32 chalcogenide glasses and films.", "g_per_cm3": 4.38}, "thermal_conductivity": {"method": "Calculated by the harmonic theory of Allen and Feldman, in r²SCAN+rVV10 without spin, by our plane-wave PAW DFT code. That relaxed the cell's atoms again at its volume, to 0.003 eV/Å, and found its force constants by perturbation theory, at 300 eV and Γ. They were interpolated to 4×4×4 wavevectors, with the long-ranged forces of the Born charges. A mode's diffusivity sums its couplings to the others by the heat flux, and we gave that sum's delta function a Gaussian's standard deviation of 0.39 meV, which is four spacings of the lower half of the modes. The modes have Bose–Einstein statistics, and the structure is frozen at every temperature. Anharmonicity, the long free paths of sound waves, any electrons' heat and a film's interfaces are left out.", "known_error": "It usually reads low, and it failed its check on changes. For about 35 chalcogenide glasses and films at room temperature, it gave a median of about 0.75 of the measured value, and 0.6 to 1.15 for eight in ten. Most bulk selenides read about 0.7, as did Ge₂Sb₂Te₅, the best-measured film, while one laboratory's films and two Te-rich glasses mostly read high. It followed the changes among bulk Ge–Ga–Se glasses, but among like tellurides it did worse than assuming none. Other temperatures are unchecked, and many such glasses soften or crystallise below 600 K.", "at_300_k_w_per_m_k": 0.12, "along_x_y_and_z_at_300_k_w_per_m_k": [0.132, 0.144, 0.0836], "by_temperature_w_per_m_k": {"100 K": 0.106, "150 K": 0.113, "200 K": 0.117, "250 K": 0.119, "300 K": 0.12, "400 K": 0.121, "500 K": 0.122, "600 K": 0.122}}, "dielectric_response": {"method": "Perturbation theory in r²SCAN+rVV10 by our DFT code, on one shifted k-point, with the ions' part from the harmonic modes at Γ. One soft mode can dominate that part in a cell.", "known_error": "These weren't checked against measurements, and defect levels in a quenched cell's gap can inflate them. In 99 chalcogenide cells the electronic constant was a median 6% above that of a method in VASP, and the static one 9%. In this cell, the program warned that the k-points may be too few for this response.", "electronic_dielectric_constant": 8.93, "static_dielectric_constant": 11.9, "mean_born_charges_e": {"As": -0.46, "Si": 1.53, "Te": -0.81}}, "run_times": ["r²SCAN+rVV10 relaxation, perturbation theory with a field and Allen–Feldman sums in our DFT code (96 atoms): 875 s on 16 vCPUs (AMD EPYC)."]}